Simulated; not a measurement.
{"formula": "Au2PdAl", "space_group": "P4/mmm", "property": "electric field gradients and quadrupole couplings", "method": {"name": "r²SCAN", "program": "our DFT code", "known_error": "These runs use's own PAW data, which differ from the ground state's."}, "notes": ["The gradients are for atoms at rest. Vzz is the tensor's principal value of largest size. A coupling is the size of eQVzz/h, for the isotope's tabulated quadrupole moment Q (Stone, IAEA, INDC(NDS)-0833, 2021).", "Spin–orbit coupling is left out, which can move the gradients at and beside Au. In our tests it moved some heavy elements' by next to nothing, and Bi's in Bi₂Se₃ by over half."], "caution": "Some of these results are doubtful; see the notes after them.", "values": {"sites": {"Au": {"Vzz_1e21_V_per_m2": -13.1, "asymmetry": 0.2, "Vzz_axis": "at right angles to c", "isotope": "197Au", "quadrupole_coupling_size_MHz": 173, "highest_NQR_line_MHz": 86.9}, "Pd": {"Vzz_1e21_V_per_m2": -5.75, "asymmetry": 0.0, "isotope": "105Pd", "quadrupole_coupling_size_MHz": 91.8, "highest_NQR_line_MHz": 27.5}, "Al": {"Vzz_1e21_V_per_m2": 0.45, "asymmetry": 0.0, "isotope": "27Al", "quadrupole_coupling_size_MHz": 1.6, "highest_NQR_line_MHz": 0.481}}}, "structure": {"cell": {"a": 3.997, "c": 3.982}, "sites": [["Au", "2e", 0, 0.5, 0.5], ["Pd", "1a", 0, 0, 0], ["Al", "1c", 0.5, 0.5, 0]], "relaxed_in": "r²SCAN", "starting_structure": "a calculated one from the Alexandria database"}, "ground_state": {"method": "r²SCAN", "program": "our DFT code", "energy_above_hull_meV_per_atom": 76, "magnetic_order": "none"}, "notes_on_the_results": {"notes": ["By Löwdin's projections in our DFT code, Au's d orbitals hold 9.66 electrons, and dxy + dx²−y² − (dxz + dyz)/2 − dz² is −0.04, with z along the axis of Vzz. These counts move charge from anions to cations, so they compare only between sites with like neighbours, and to about 0.03 electron. A positive imbalance makes Vzz more positive, but uneven p orbitals, which aren't counted, often outweigh it.", "The gradient at Pd is what is left of large parts that cancel. In our repeats of gradients over 0.3 × 10²¹ V/m² that passed our other checks, our DFT code's and VASP's sizes differed by over a quarter at 3 of 36 sites of Pd.", "The gradient at Au is less sure than the known error says. Those of linear gold(I) were 11 to 38% too small, and those of square-planar gold(III) up to 1.9 mm/s off, most of all where the measured one is near zero.", "At Pd and Al, a coarser mesh of k-points may change the gradient by up to a quarter, or by 0.04 × 10²¹ V/m² where it is small.", "The remaining notes are on the crystal's structure and ground state.", "Another structure of this formula, one from Alexandria in space group Fmmm, lies 38 meV per atom below the crystal."]}, "run_times": {"this_property": ["Our DFT code, r²SCAN single point with electric field gradients (4 atoms, 15,200 k-points): 87 s on 4 vCPUs (Intel Xeon).", "Our DFT code, r²SCAN single point with electric field gradients on a coarser k-mesh as a check (4 atoms, 6,300 k-points): 26 s on 4 vCPUs (Intel Xeon).", "Our DFT code, r²SCAN single point (4 atoms, 3,168 k-points): 24 s on 4 vCPUs (Intel Xeon).", "Together these used 9.1 vCPU-minutes."]}}